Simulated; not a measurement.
{"title": "the first reaction of NF₃ near the Si–Si back bond of (*Si)₂(*SiCl)SiCl, on Si(100)-(2×1), with one Cl on each dimer atom", "sort": "an etchant's first reaction at a bond", "process": "chemical etching, by neutral molecules or atoms in a vacuum, with no ions, light or solvent", "equation": "the surface + NF₃(g) → F (on the site's own Si49) + NF₂ (near the surface, with no covalent bond to it), with the surface's Si49–Si52 parted", "notation": "A star marks an atom that is bound to the rest of the solid, a dot a dangling bond, and (g) one molecule or atom in the gas.", "surface": "Si(100)-(2×1), with one Cl on each dimer atom.", "molecules": ["NF₃, nitrogen trifluoride"], "method": {"slab": "The slab was cut from the bulk crystal, with 7 atomic layers and an H-capped back. The lowest 2 layers and their H are held. For this record DFT relaxed all but the 32 held atoms of the slab's 80 (Si₅₆H₁₆Cl₈), in a periodic cell of 10.87 by 10.87 Å at 90° (1.18 nm²) that is 30 Å high. The cell's sides and the held atoms' places were set beforehand, with our DFT code, another plane-wave PAW code.", "dft": "Plane-wave PAW DFT in VASP 6.6.1, with a cutoff of 500 eV, a 2×2 mesh of k-points shifted from Γ by 0.5 and 0.5 of a step, Gaussian smearing of 0.01 eV and a dipole correction. Each gas is one molecule in a box, at the same cutoff. The PAW datasets are VASP's Cl_h, F_GW_new, H_GW, N_GW_new and Si, whose projectors are applied in real space on slabs. Structures were converged on r²SCAN+rVV10's own forces, to 0.03 eV/Å unless a doubt says otherwise, by our optimiser, in which a learned potential only chooses the next point. Each energy is then a single point from a fresh start, with its total moment held at a whole number. Where a closed shell on a slab had orbitals that polarise easily, or a narrow gap, a start with opposed moments was tried too, and a triplet if that won, if the gap was narrow or, in r²SCAN+rVV10, if one atom had filled and empty levels close together. A molecule with a small gap was tried at other total moments. Other methods began from r²SCAN+rVV10's moments, and on a slab kept an open shell's total. The lowest state is given, and that search can miss a lower one. The values in HSE06-D3(BJ), rev-vdW-DF2 and RPBE are such single points on r²SCAN+rVV10's structures, and not those methods' own minima or saddles. RPBE has no dispersion term, so can put a state that dispersion binds, as it does a large adsorbed molecule, far too high. Short launches in RPBE start each run, seed its spins, and print the charges of r²SCAN+rVV10's orbitals, which they then hold still. Their energies and forces, of which VASP can warn, aren't used. HSE06's exact exchange is on VASP's coarser grid (PRECFOCK = Fast), which by an estimate puts about 1% of such cases off by 0.02 to 0.05 eV, or over 10% of a small value.", "search": "Paths were searched with the potential PET-MAD (PET-MAD-S 1.6, learned from r²SCAN without spin), with D3(BJ) added. From 5 choices of reacting atoms it relaxed 105 poses with the bonds half made, tried to climb from 16 of them to saddles, and drove the bonds from 10 other starts, and found 12 paths, repeats included. The choices were of these sorts: end on; side on. 3 of the lowest paths were then tried in DFT. The record gives one that runs downhill from the gas if there is one, and otherwise the lowest, preferring those without side reactions. Each saddle has a negative curvature in DFT, and was followed down on both sides. A lower path, or another reaction altogether, may exist. Any barrier between the gas and the path's start wasn't searched for in DFT. Beside those counts, a second search from 37 new starts, with another learned potential, offered DFT no further path. Paths that begin after some other reaction were refused.", "clusters": "A value “on a cluster” is the slab's in HSE06-D3(BJ), plus the named method's less HSE06-D3(BJ)'s on H12Cl2F3NSi9, which is cut from each structure around the reacting atoms, with H on its 12 cut bonds. A gas is its own cluster. Those runs are PySCF's, all-electron and scalar-relativistic (X2C), with density fitting and no counterpoise correction. The functionals are in x2c-TZVPPall with added diffuse functions, and the VV10 and rVV10 terms are evaluated on densities that were converged without them. Whatever the cluster leaves out, such as most of a molecule's binding by dispersion, stays the hybrid's. In six steps of deposition, ωB97M-V's values on a cluster lay a mean 0.07 eV (6%) from its values on the whole slab in our DFT code, mostly binding more, and 0.19 eV (25%) for one adsorption.", "zero_point_terms": "They are harmonic, from the vibrations of 9 atoms at and around the reacting bonds, with all the others held. DFT's are from central differences of 0.03 Å, which soften the turning of an X–H, so that a free H₂'s or HF's reads up to about 200i cm⁻¹. "}, "known_errors": ["Where 17 saddles from the same search were set against experiments, mostly for small molecules on silicon and metals, r²SCAN+rVV10's energy from the gas was off by 0.38 eV on average (70% of their mean size), and too low in 16. Against seven measured activation energies of eliminations from silanes, halodisilanes and germanes in the gas, r²SCAN+rVV10 with zero-point terms was off by 0.18 eV on average (8%), and missed our mark on the changes between like reactions (0.28 eV off, or about 100% of their mean size). On those molecules ωB97M-V (7%) and CCSD(T) (5%) met our marks. The highest step of one atom's removal didn't predict the measured activation energies of eight whole etches of Si and SiO₂, and missed our mark. Three of those, all by halogens or their atoms, had a stage for which no path to a stable product was found, and the other five were off by 0.8 eV on average (about 80%). These checks, and any counts of repeated searches, are from calculations in our DFT code, another code. The quickest 26 of 28 steps that were searched afresh in both codes had the same sort of outcome, though in one a search found only a part of the path. Their r²SCAN+rVV10 barriers and other energies differed by a mean 0.018 eV (under 2%), and by at most 0.05 eV but for two reaction energies (0.13 and 0.28 eV), whose searches probably found different products. The other 2 weren't compared.", "In a random 44 steps with a whole barrier, a harder search from another seed moved that by a mean 0.04 eV (3%), and lowered no highest saddle by over 0.05 eV, but in two it found only a barrier 0.3 or 0.5 eV (5 or 48%) higher. Of eight with a partial or stray path, it lowered one by 1.05 eV (75% of those barriers' mean). Of 11 with no barrier, it gave a saddle in one. ", "Energies are electronic ones, extrapolated to no smearing, with no zero-point, thermal or entropy terms and no spin–orbit coupling. They hold for this slab and coverage, and the slab's size wasn't varied for this case.", "Only this bond was searched, so the etchant may react more easily at another. "], "doubts": ["Some of these results are doubtful; see the notes after them."], "reacting_bonds": {"mechanism_searched": "A search for the cleavage of just this bond found no path from the whole etchant and surface. So this one asked only for one N–F bond's parting beside it, and the equation tells what followed.", "how_the_search_began": "end on", "bonds_to_break": ["F82–N81"], "pairs_that_the_search_drew_together": ["Si49–F82"]}, "outcome": "One saddle was found on the path.", "values": [{"quantity": "barrier", "definition": "The energy of the saddle less that of the adsorbed complex. The path itself starts 0.03 eV above the latter, and no barrier between those two was calculated.", "eV": {"r²SCAN+rVV10": 0.74, "HSE06-D3(BJ)": 1.26, "rev-vdW-DF2": 0.57, "RPBE": 1.15, "ωB97M-V on a cluster": null}, "agreement": "The slab's 3 methods with dispersion span 0.69 eV, or 93% of r²SCAN+rVV10's value.", "zero_point_term_to_add_eV": {"r²SCAN+rVV10": -0.04}}, {"quantity": "saddle's energy from the gas", "definition": "The energy of the saddle less that of the reactants apart. It's negative where the saddle lies below the gas's level.", "eV": {"r²SCAN+rVV10": 0.57, "HSE06-D3(BJ)": 1.15, "rev-vdW-DF2": 0.43, "RPBE": 1.24, "ωB97M-V on a cluster": null}, "agreement": "The slab's 3 methods with dispersion agree on the sign, and span 0.72 eV, or 126% of r²SCAN+rVV10's value. RPBE, without dispersion, has the same sign as r²SCAN+rVV10.", "zero_point_term_to_add_eV": {"r²SCAN+rVV10": -0.03}}, {"quantity": "reverse barrier", "definition": "The energy of the saddle less that of the path's end.", "eV": {"r²SCAN+rVV10": 1.63, "HSE06-D3(BJ)": 2.07, "rev-vdW-DF2": 1.18, "RPBE": 1.48, "ωB97M-V on a cluster": null}, "agreement": "The slab's 3 methods with dispersion span 0.89 eV, or 55% of r²SCAN+rVV10's value.", "zero_point_term_to_add_eV": {"r²SCAN+rVV10": 0.0}}, {"quantity": "largest rise", "definition": "Each method's own largest rise from one state to a later one, between the reactants and the products, among the states that it calculated. In r²SCAN+rVV10 it's from the adsorbed complex to the saddle.", "eV": {"r²SCAN+rVV10": 0.74, "HSE06-D3(BJ)": 1.26, "rev-vdW-DF2": 0.57, "RPBE": 1.24, "ωB97M-V on a cluster": null}, "agreement": "The slab's 3 methods with dispersion span 0.69 eV, or 93% of r²SCAN+rVV10's value.", "zero_point_term_to_add_eV": {"r²SCAN+rVV10": -0.04}}, {"quantity": "adsorption energy", "definition": "The energy of the adsorbed complex less that of the reactants apart. It's negative where the gas binds, before it reacts. Only places near the reacting sites were searched.", "eV": {"r²SCAN+rVV10": -0.17, "HSE06-D3(BJ)": -0.11, "rev-vdW-DF2": -0.14, "RPBE": 0.08, "ωB97M-V on a cluster": -0.12}, "agreement": "The slab's 3 methods with dispersion agree on the sign, and span 0.06 eV, or 35% of r²SCAN+rVV10's value. RPBE, without dispersion, has the opposite sign to r²SCAN+rVV10.", "zero_point_term_to_add_eV": {"r²SCAN+rVV10": 0.01}}, {"quantity": "reaction energy", "definition": "The energy of the path's end less that of the reactants apart. It's negative where the step releases energy. The product is the minimum in which this path ends, and may not be the lowest.", "eV": {"r²SCAN+rVV10": -1.06, "HSE06-D3(BJ)": -0.92, "rev-vdW-DF2": -0.75, "RPBE": -0.24, "ωB97M-V on a cluster": null}, "agreement": "The slab's 3 methods with dispersion agree on the sign, and span 0.31 eV, or 29% of r²SCAN+rVV10's value. RPBE, without dispersion, has the same sign as r²SCAN+rVV10.", "zero_point_term_to_add_eV": {"r²SCAN+rVV10": -0.03}}], "rate_constants": {"about": "log₁₀ of rates in s⁻¹ over one saddle at one site, by harmonic transition-state theory. Each takes its method's energies, and r²SCAN+rVV10's quantum vibrations of the atoms that the zero-point terms cover, with those under 50 cm⁻¹ raised to that. The spread is that of the methods with dispersion. It isn't the whole error, since tunnelling, other paths, anharmonic motion and the other atoms' entropy are left out. None is given where a barrier is too low for the theory, or from a molecule that the method binds by under 3kT. They haven't been checked against measurements, and aren't rates of growth or etching.", "tables": [{"of": "From the gas over the saddle. It's for a free site and an ideal gas at 1 Torr, and holds while adsorbed molecules mostly desorb again. None is given where they would mostly fill the site.", "rates": [{"celsius": 25, "log10_per_second": {"r²SCAN+rVV10": -7.9, "HSE06-D3(BJ)": -17.7, "rev-vdW-DF2": -5.4, "RPBE": -19.2}, "spread_in_decades": 12.3}, {"celsius": 250, "log10_per_second": {"r²SCAN+rVV10": -3.5, "HSE06-D3(BJ)": -9.0, "rev-vdW-DF2": -2.1, "RPBE": -9.9}, "spread_in_decades": 6.9}, {"celsius": 600, "log10_per_second": {"r²SCAN+rVV10": -0.9, "HSE06-D3(BJ)": -4.2, "rev-vdW-DF2": 0.0, "RPBE": -4.7}, "spread_in_decades": 4.2}]}, {"of": "From the adsorbed complex over the saddle. The molecule can desorb instead, so this doesn't rank gases by how readily they react.", "rates": [{"celsius": 25, "log10_per_second": {"r²SCAN+rVV10": 0.1, "HSE06-D3(BJ)": -8.8, "rev-vdW-DF2": 3.0, "RPBE": null}, "spread_in_decades": 11.8}, {"celsius": 250, "log10_per_second": {"r²SCAN+rVV10": 5.2, "HSE06-D3(BJ)": null, "rev-vdW-DF2": null, "RPBE": null}}]}, {"of": "Backwards from the path's end over the saddle.", "rates": [{"celsius": 25, "log10_per_second": {"r²SCAN+rVV10": -16.5, "HSE06-D3(BJ)": -24.0, "rev-vdW-DF2": -8.9, "RPBE": -13.9}, "spread_in_decades": 15.1}, {"celsius": 250, "log10_per_second": {"r²SCAN+rVV10": -4.7, "HSE06-D3(BJ)": -9.0, "rev-vdW-DF2": -0.4, "RPBE": -3.2}, "spread_in_decades": 8.6}, {"celsius": 600, "log10_per_second": {"r²SCAN+rVV10": 1.5, "HSE06-D3(BJ)": -1.0, "rev-vdW-DF2": 4.1, "RPBE": 2.4}, "spread_in_decades": 5.1}]}]}, "notes": ["ωB97M-V on a cluster gave no energy for the saddle and the path's end. A closed shell or a doublet on the cluster can't stand for the slab's spin."], "states": {"about": "All of these are r²SCAN+rVV10's, unless a key names another method. An atom's number is its place in the cell, and a bonded neighbour is any atom within about 1.3 times the sum of the covalent radii, which at a saddle can be a mere contact. Energies count from the surface before the step, with any arriving gas far away. An imaginary wavenumber is from DFT's curvature along a direction that the optimiser's model gave, so its size is roughly a lower limit. An atom's moment is that within its Voronoi cell. A slab's gap and edges are those of the whole thin slab at its k-points, surface states and underside included, so they aren't the material's own. Those points omit Γ, so they can overstate even the slab's gap, and serve only to compare states. Where a molecule has no bound empty level, its LUMO is a state of its box. The dipole is the whole cell's, and is positive where its positive end is on top. Bader's charges are left out where their basins were doubtful, and on a slab with covalent bonds between like atoms, where their signs can mislead. Hirshfeld's are on another scale, and are usually several times smaller. ", "in_order": [{"state": "the surface before the step", "is": "a minimum", "bonded_neighbours_Å": {"Si49": "Cl73 2.06, Si41 2.35, Si48 2.35, Si52 2.42"}, "hirshfeld_charges_e": {"Si49": 0.1}, "gap_eV": {"r²SCAN+rVV10": 1.51, "HSE06-D3(BJ)": 1.96}, "band_edges_from_the_vacuum_eV": {"r²SCAN+rVV10": {"highest_filled": -6.21, "lowest_empty": -4.71}, "HSE06-D3(BJ)": {"highest_filled": -6.52, "lowest_empty": -4.56}}, "dipole_e_Å": -0.65}, {"state": "the arriving gas", "is": "a molecule of NF₃", "lengths_Å": {"F82–N81": 1.38}, "bonded_neighbours_Å": {"N81": "F84 1.38, F83 1.38, F82 1.38", "F82": "N81 1.38"}, "hirshfeld_charges_e": {"N81": 0.21, "F82": -0.07}, "homo_lumo_gap_eV": {"r²SCAN+rVV10": 8.01, "HSE06-D3(BJ)": 9.67}}, {"state": "the adsorbed complex", "is": "a minimum off the path, the lowest that was found with the gas whole, which may lie at another site", "energy_eV": -0.17, "lengths_Å": {"F82–N81": 1.38, "F84–Cl74": 3.37, "N81–Cl77": 3.44}, "bonded_neighbours_Å": {"Cl74": "Si50 2.06", "Cl77": "Si53 2.06", "N81": "F84 1.38, F82 1.38, F83 1.39", "F82": "N81 1.38", "F84": "N81 1.38"}, "hirshfeld_charges_e": {"Cl74": -0.09, "Cl77": -0.09, "N81": 0.2, "F82": -0.07, "F84": -0.07}, "gap_eV": {"r²SCAN+rVV10": 1.51, "HSE06-D3(BJ)": 1.96}, "dipole_e_Å": -0.7}, {"state": "the path's start", "is": "a minimum", "energy_eV": -0.13, "lengths_Å": {"F82–N81": 1.38, "Si49–F82": 4.64}}, {"state": "the saddle", "is": "a saddle", "energy_eV": 0.57, "lengths_Å": {"F82–N81": 1.83, "Si49–F82": 2.43}, "imaginary_wavenumber_per_cm": 480, "bonded_neighbours_Å": {"Si49": "Cl73 2.06, Si41 2.36, Si48 2.38, Si52 2.47", "N81": "F84 1.34, F83 1.34", "F82": "none"}, "hirshfeld_charges_e": {"Si49": 0.12, "N81": 0.2, "F82": -0.18}, "moments_muB": {"cell": 0.0, "N81": 0.17}, "gap_eV": {"r²SCAN+rVV10": 0.34, "HSE06-D3(BJ)": 0.65}, "dipole_e_Å": -0.44}, {"state": "the path's end", "is": "a minimum", "energy_eV": -1.06, "lengths_Å": {"F82–N81": 3.08, "Si49–F82": 1.61}, "bonded_neighbours_Å": {"Si49": "F82 1.61, Cl73 2.05, Si48 2.34, Si41 2.34", "N81": "F84 1.36, F83 1.36", "F82": "Si49 1.61"}, "hirshfeld_charges_e": {"Si49": 0.23, "N81": 0.11, "F82": -0.17}, "moments_muB": {"cell": 0.0, "N81": 0.79, "Si52": -0.54}, "gap_eV": {"r²SCAN+rVV10": 0.91, "HSE06-D3(BJ)": 1.29}, "dipole_e_Å": -0.65, "other_bonds_since_the_reactants": "Si49–Si52 parted"}]}, "structures": {"about": "Positions in Å of the reacting groups and the atoms that hold them, with the vacuum along +z. The minima and saddles are r²SCAN+rVV10's. The slab is periodic in its plane, so two bonded atoms may be printed a cell apart.", "the path's start": "Si41 4.14 6.73 13.72; Si48 1.42 4.01 13.72; Si49 3.22 4.93 14.93; Si52 4.93 3.22 14.93; Cl73 2.73 5.43 16.86; N81 6.29 6.31 19.58; F82 5.42 5.41 18.99; F83 6.98 5.48 20.46; F84 5.45 6.99 20.45", "the saddle": "Si41 4.14 6.73 13.76; Si48 1.45 4.00 13.70; Si49 3.20 4.95 15.00; Si52 4.95 3.20 15.00; Cl73 2.18 5.52 16.69; N81 5.60 5.61 18.20; F82 5.10 5.11 16.51; F83 5.86 4.40 18.70; F84 4.39 5.89 18.70", "the path's end": "Si41 4.15 6.74 13.72; Si48 1.41 4.01 13.72; Si49 2.78 5.36 15.04; Si52 5.24 2.92 14.89; Cl73 1.57 6.59 16.13; N81 4.88 5.33 18.89; F82 3.54 4.58 16.23; F83 4.97 4.19 19.63; F84 3.57 5.67 19.00"}, "notes_on_the_results": {"doubts": ["By the path's end, Si49–Si52 parted too. The search didn't ask for that, and the energies include it."]}, "run_times": ["search for the step's paths with the learned potential PET-MAD and D3(BJ), 2 runs (84 atoms): 1,826 to 4,881 s each on 16 vCPUs (AMD EPYC).", "starts for a second search with the learned potential PET-MAD and D3(BJ), 2 runs (84 atoms): 137 to 172 s each on 8 vCPUs (Intel Xeon).", "searches for saddles and their ends with a learned potential, and not DFT, 2 runs (84 atoms): 69 to 100 s each on one shared H100.", "search for the lowest product with the learned potential PET-MAD and D3(BJ) (84 atoms): 200 s on 16 vCPUs (AMD EPYC).", "single points of a molecule or a capped cluster in HSE06-D3(BJ), ωB97M-V, r²SCAN+rVV10, in a triple-zeta basis, in PySCF, 2 runs (23 to 27 atoms): 204 to 376 s each on 16 vCPUs (AMD EPYC).", "single points of a molecule or a capped cluster in HSE06-D3(BJ), ωB97M-V, r²SCAN+rVV10, in a triple-zeta basis, in PySCF (4 atoms): 16 s on 8 vCPUs (Intel Xeon).", "search for open lines to the bond with the learned potential PET-MAD and D3(BJ) (84 atoms): 380 s on 16 vCPUs (AMD EPYC).", "search for an intact product with the learned potential PET-MAD and D3(BJ) (84 atoms): 479 s on 16 vCPUs (AMD EPYC)."]}